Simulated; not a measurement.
{"formula": "NaSr3Br7", "space_group": "Cmcm", "property": "spin–orbit splittings at the band edges", "method": {"name": "r²SCAN with spin–orbit coupling", "program": "dft", "known_error": "In our tests on 11 semiconductors with no atom heavier than tellurium, r²SCAN's split-off energies were typically 5% under the measured ones (in Carrier and Wei, arXiv:cond-mat/0403409), while its gaps are usually too narrow, and its spin splittings have had only one test against measurement (Sakano et al., arXiv:1205.3005)."}, "notes": ["The bands, and so the gap, were made self-consistent with spin–orbit coupling, with no atom moved.", "The crystal has an inversion, which with time reversal keeps every level twofold, so no band's spins are split.", "The remaining notes are on the crystal's structure and ground state.", "The gap of a halide in r²SCAN+rVV10 is typically 25 to 35% too narrow, by our tests."], "values": {"r²SCAN_gap_without_the_coupling_eV": 4.47, "r²SCAN_gap_with_the_coupling_eV": 4.41, "valence_top_at": "Γ", "conduction_bottom_at": "Γ", "valence_spin_splitting_meV": 0, "valence_spin_splitting_coefficient_α_eV_Å": 0, "conduction_spin_splitting_meV": 0, "conduction_spin_splitting_coefficient_α_eV_Å": 0}, "structure": {"cell": {"a": 10.423, "b": 14.316, "c": 9.985}, "sites": [["Na", "4a", 0, 0, 0], ["Sr", "4b", 0, 0.5, 0], ["Sr", "8g", 0.2241, 0.227, 0.25], ["Br", "4c", 0, 0.0903, 0.25], ["Br", "4c", 0, 0.3674, 0.25], ["Br", "4c", 0, 0.6378, 0.25], ["Br", "16h", 0.2311, 0.1239, 0.5293]], "relaxed_in": "r²SCAN+rVV10", "starting_structure": "a calculated one from the Alexandria database"}, "ground_state": {"method": "r²SCAN+rVV10", "program": "dft", "energy_above_hull_meV_per_atom": 63, "magnetic_order": "none"}, "notes_on_the_results": {"notes": ["Without the coupling, neither edge is a threefold level that lies clear of the other bands, so no split-off energy is given."]}, "run_times": {"this_property": ["r²SCAN single point (22 atoms, 16 k-points): 8 s on 4 vCPUs (AMD EPYC).", "r²SCAN single point (22 atoms, 60 k-points): 6 s on 16 vCPUs (AMD EPYC).", "r²SCAN single point with band energies (22 atoms, 16 k-points, bands at 39 k-points): 9 s on 16 vCPUs (AMD EPYC).", "r²SCAN single point with band energies (22 atoms, 16 k-points, bands at 8 k-points): 11 s on 4 vCPUs (AMD EPYC).", "r²SCAN+SOC single point with band energies (22 atoms, 16 k-points, with a search for the band edges over many further k-points): 15 s on 16 vCPUs (AMD EPYC).", "Together these used 9.3 vCPU-minutes."]}}